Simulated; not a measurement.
{"film": "amorphous Ga–Zn oxide (Ga:Zn = 1:5)", "defect": "an oxygen vacancy", "method": "Plane-wave PAW DFT in VASP 6.6.1, with the potentials In_d, Ga_d_GW, Zn, O and H, at 450 eV, in a periodic amorphous cell of about 72 metal atoms, made self-consistent at the one k-point (¼, ¼, ¼). Each run begins with a rough one in PBEsol, which in a charged cell gives a BRMIX warning, as it starts from neutral atoms. Every run is a single point at a structure that r²SCAN relaxed in our DFT code, in a cell that a learned potential had quenched. A defect's structure is a minimum from a search about one site. It needn't be the lowest there, nor its charge the stable one. The cell has one defect for about 100 O, and a uniform background cancels any charge. Its O are matched to the perfect film's by the least movement, which also names any vacant site, and a distance from the defect is from the nearest of that site and its H. r²SCAN and LAK are meta-GGAs, and HSE06 is a screened hybrid. A shift is a core electron's binding energy, as XPS sees it, less its element's mean in the perfect cell. An initial-state shift has no hole, and is that of the depth of r²SCAN's 1s level, for the metals too. A shift with the hole comes from the cost in total energy of taking an electron from one atom's O 1s, In 3d, Ga 2p or Zn 2p shell and out of the cell, while the valence electrons relax, without spin, and the atoms and the other core electrons are held. That cost less the 1s level's depth is set against its mean over eight O, or two atoms of that metal, drawn at random from the perfect cell, and the difference is added to the initial-state shift. A defect's cell is aligned with the perfect one on the levels of the half of the atoms that lie furthest from the defect. The atoms described are any hydroxyl's O, the nearest metal to any H on metal and, where electrons are trapped, the nearby metal or pair of metals whose spheres gain most s electrons in r²SCAN. Beside an H, those must also match the metals that hold the electrons in our DFT code. If that leaves no O or no metal, the most changed one is added, which is that within 4 Å whose 1s level the defect moves most, up or down. In, Ga and Zn count as bonded to O within 2.65, 2.35 and 2.5 Å, and to H within 2.45, 2.2 and 2.25, and H to O within 1.3.", "film's_making": "The film is modelled by 7 cubic, periodic and stoichiometric cells of 150 atoms, with no surface and no hydrogen of their own. A learned potential cooled each from a melt, at 30 K/ps from 1,900 to 700 K, at no pressure. Most compositions were cooled more slowly, but those like this one then tend to crystallise. 1 more of this film's cells was dropped for beginning to crystallise. r²SCAN relaxed the cells to zero pressure, though a cube keeps a shear stress of about 1 GPa, and aged them: it put a vacancy (neutral, and +2) or a proton at each O, or a hydride beside each metal atom, relaxed, undid that and relaxed again, and kept any form that was over 0.04 eV lower with no O–O or metal–metal bond. A wider search can still find lower ones. A sputtered or ALD film isn't made so, and its structure may differ.", "known_errors": "An initial-state shift can have the wrong sign beside a defect: in our first 450 or so defects, r²SCAN's hole added 0.4 to 1.0 eV at a hydroxyl, and took 0.3 to 1.0 eV from a metal with trapped electrons, 0.2 ± 0.1 from a hydride's metal and 0.1 ± 0.2 from an O beside a vacancy. Beside a charged defect that was alone, with no free carriers, the shifts would be roughly 0.2 eV higher for each positive charge and lower for each negative one, which can be 100% of them, and that isn't added. The few drawn atoms leave the zero of the shifts with a hole unsure by about 0.04 eV, or 8% of a shift of 0.5 eV. In five defects' cells, a cutoff of 600 eV or four k-points moved r²SCAN's shifts by at most 0.01 eV, or 2% of their mean size. Between gases, such shifts were within about 5% of those of PySCF with all electrons, though each metal had only two or three gases. No larger cell was tried, and no second code has repeated a film.", "lab_check": "Against hydroxyls' measured O 1s shifts in eight crystalline hydroxides and oxyhydroxides, r²SCAN's were 14% (0.16 eV) off on average, mostly too small, which passes our bar of 25%. LAK's and HSE06's were 12% off. In amorphous InGaZnO₄, ZnGa₂O₄ and ZnAl₂O₄, seven separations of O 1s from a metal's line, less the same in that metal's own oxide, were 92% (0.23 eV) off in r²SCAN, which misses that bar, though the sources themselves scatter by 0.1 to 0.3 eV. The shifts of metal–metal bonds in GaSe and InSe had the right sign and were 33% too small, but are too few for a test. No shift at a vacancy or a hydride was checked.", "series": "XPS shifts: oxygen vacancies in amorphous Ga–Zn oxide (Ga:Zn = 1:5)", "cell": {"name": "cell 1, site 130", "atoms_with_no_defect": "Ga12 Zn60 O78", "side_Å": 12.43, "film's_density_g/cm³": 5.27}, "charge": "0", "metals_about_the_vacant_site_in_the_perfect_film": "GaZn3", "atoms_within_4_Å_of_the_defect_or_described_below,_by_their_numbers_in_this_cell,_xyz_in_Å": "the vacant site: 0.00 0.00 0.00; Zn 41: 0.47 1.21 0.11; Zn 17: -0.08 -1.12 1.10; Zn 31: 1.13 -0.81 -1.19; Ga 7: -2.24 0.62 -0.07; O 87: -2.00 -0.68 1.21; O 123: -1.36 2.22 0.21; O 101: -2.26 -0.26 -1.71; O 135: 0.92 -0.63 2.80; O 136: 1.51 2.22 1.41; O 91: 1.60 2.36 -1.20; O 72: 0.72 -2.60 -1.56; O 137: 0.77 -0.25 -3.07; Zn 63: -1.07 0.20 -3.15; O 78: -0.29 -3.13 1.19; O 116: 3.21 -0.95 -0.93; Zn 70: 1.32 1.28 3.03; Zn 71: 3.26 1.01 -1.31; Ga 9: -0.14 -3.80 -0.53; Zn 29: -3.34 -2.01 0.88", "atoms": [{"line": "O 1s of atom 87", "is": "the most changed O within 4 Å", "neighbours_(and_how_many_O_each_metal_has)": "Ga at 1.85 Å (4 O), Zn at 1.91 Å (4 O), Zn at 1.98 Å (3 O)", "from_the_defect_Å": 2.44, "in_the_perfect_film": "Ga at 1.87 Å (5 O), Zn at 1.91 Å (4 O), Zn at 1.96 Å (4 O)", "moved_from_there_Å": 0.25, "initial-state_shift_in_r²SCAN_eV": -0.14, "of_which_the_change_from_the_perfect_film_eV": 0.28, "shift_with_the_hole_eV": {"r²SCAN": -0.29, "LAK": -0.3, "HSE06": -0.33}}, {"line": "Zn 2p of atom 31", "is": "a metal with a share of the trapped electrons", "neighbours": "O at 1.88, 1.99 and 2.09 Å; nearest metal Zn at 2.49 Å", "from_the_defect_Å": 1.83, "in_the_perfect_film": "O at 1.89, 1.95, 1.97 and 2.03 Å; nearest metal Zn at 2.82 Å", "moved_from_there_Å": 0.17, "s_electrons_gained_in_r²SCAN": 0.07, "initial-state_shift_in_r²SCAN_eV": 0.42, "of_which_the_change_from_the_perfect_film_eV": 1.02, "shift_with_the_hole_eV": {"r²SCAN": -0.22, "LAK": -0.28, "HSE06": -0.32}}, {"line": "Zn 2p of atom 41", "is": "a metal with a share of the trapped electrons", "neighbours": "O at 1.95, 2.08 and 2.09 Å; nearest metal Zn at 2.49 Å", "from_the_defect_Å": 1.3, "in_the_perfect_film": "O at 1.91, 1.91, 1.95 and 2.05 Å; nearest metal Ga at 2.68 Å", "moved_from_there_Å": 0.67, "s_electrons_gained_in_r²SCAN": 0.06, "initial-state_shift_in_r²SCAN_eV": 0.94, "of_which_the_change_from_the_perfect_film_eV": 0.91, "shift_with_the_hole_eV": {"r²SCAN": 0.34, "LAK": 0.31, "HSE06": 0.27}}], "other_atoms_within_4_Å": {"columns": "the atom (and its neighbours), its distance from the defect in Å, its initial-state shift in r²SCAN, and the change in that from the perfect film, in eV", "rows": ["Zn 17 (3 O, was 4 O) 1.57 0.61 0.77", "Ga 7 (4 O, was 5 O) 2.33 0.01 0.13", "O 123 (GaZn3) 2.61 0.35 0.08", "O 101 (GaZn3) 2.84 -0.10 0.14", "O 135 (Zn4) 3.01 0.32 0.00", "O 136 (GaZn2) 3.03 -0.43 -0.23", "O 91 (Ga2Zn2) 3.09 0.61 -0.16", "O 72 (GaZn2) 3.12 -0.74 0.12", "O 137 (GaZn2) 3.18 -0.54 -0.05", "Zn 63 (4 O) 3.33 -0.23 0.08", "O 78 (Ga2Zn) 3.36 -0.03 -0.04", "O 116 (Zn4) 3.47 -0.17 -0.12", "Zn 70 (4 O) 3.55 -0.21 -0.21", "Zn 71 (4 O) 3.66 0.75 -0.05", "Ga 9 (4 O) 3.84 -0.50 0.03", "Zn 29 (4 O) 4.00 -0.11 0.14"]}, "initial-state_shifts_in_r²SCAN_of_the_cell's_77_O": {"mean_change_from_the_perfect_film_of_the_10_within_4_Å_eV": 0.0, "greatest_eV": {"here": 1.05, "at_the_same_sites_in_the_perfect_film": 1.13}, "number_over_+0.8_eV": {"here": 1, "at_the_same_sites_in_the_perfect_film": 1}}, "mean_seconds_for_one_hole_on_16_vCPUs,_with_the_last_two_starting_from_r²SCAN's_orbitals": {"the start in PBEsol": 183, "r²SCAN": 242, "LAK": 287, "HSE06": 2091}, "run_times": ["r²SCAN ground state, with core levels and field gradients, in VASP, 2 runs (149 to 150 atoms): 291 to 501 s each on 16 vCPUs (AMD EPYC, Intel Xeon).", "single points with a core hole in r²SCAN, then LAK, then HSE06, in VASP, 3 runs (149 atoms): 2,521 to 3,156 s each on 16 vCPUs (AMD EPYC, Intel Xeon).", "LAK ground state, with core levels and field gradients, in VASP (149 atoms): 549 s on 16 vCPUs (Intel Xeon).", "HSE06 ground state, with core levels and field gradients, in VASP (149 atoms): 3,594 s on 16 vCPUs (AMD EPYC)."]}